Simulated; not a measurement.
{"material": "amorphous Zr₈₀Si₁₀Ta₁₀ oxide", "family": "amorphous high-κ oxides", "design": {"base": "Zr", "second": "Si", "second_percent": 10, "third": "Ta", "third_percent": 10, "fourth": null, "fourth_percent": 0, "nitrogen": 0}, "nominal_atomic_percent": {"O": 67.21, "Si": 3.28, "Ta": 3.28, "Zr": 26.23}, "method": "The learned potential PET-MAD-S 1.6 cooled 6 melts of about 101 atoms (starting temperature 3500 to 4000 K) at 78 to 260 K/ps, with its pressure corrected to DFT's, to 45% of their starting temperature, and then to 300 K in a few ps. r²SCAN+rVV10 then relaxed each glass's atoms and volume at 0 K. Springs kept the hot anions from pairing. So fast a quench leaves more disorder than a real glass has, and the composition may really crystallise or unmix. VASP then calculated the cells in r²SCAN+rVV10 at one k-point, without spin. A cell counts as relaxed if no force is over 0.15 eV/Å. A learned potential proposes how the ions follow a strain or a field, and directions in which it slides are pinned. That can leave one cell's modulus a fifth too high. The moduli are Voigt's averages, an upper bound. Neighbours are counted within 1.32 times the cation's usual distance to its three nearest anions, and their means are over the cations. The mean bond length averages each kind of bond's median. The formation energy is from the elements' crystals and molecules, whose runs had their own cutoff and k-meshes, with no correction. The electrons' responses are plain r²SCAN's. The spectrum is of independent electrons on a finer mesh, with the empty bands raised by HSE06's shift. Tauc's line is fitted where α is 30,000 to 200,000 per cm, and no gap is given where it ends well below the cells' lowest transitions. The index is at 633 nm, from ε∞ in a finite field, with that spectrum's dispersion.", "check_against_measurements": {"summary": "Against measurements on dense films and bulk glasses of oxides and oxynitrides, this method's mean error, and its root-mean-square error in a change, were: density 1% low and 5% (45 cases); Young's modulus 18% low and 21% (29 cases); index 1% high and 3% (34 cases); dielectric constant κ 3% low and 37% (76 cases); Tauc gap 13% low and 23% (31 cases, and 1 with no value). Over amorphous materials of all sorts, they were 1% high and 2% for 50 bond lengths, and 1% high and 13% for 53 coordination numbers. No formation energy or thermal conductivity was compared.", "properties": {"density": {"bar": "met", "least_change_taken_as_resolved": "12%"}, "Young's modulus": {"bar": "missed, with an error in a change of 21% (23% among films), against a bar of 11% and 64% for predicting no change", "least_change_taken_as_resolved": "26%"}, "refractive index": {"bar": "missed, with an error in a change of 4.1% among films, against a bar of 3.5% and 19% for predicting no change", "least_change_taken_as_resolved": "7%"}, "dielectric constant κ": {"bar": "missed, with an error in a change of 37% (45% among films), against a bar of 15% and 90% for predicting no change", "least_change_taken_as_resolved": "57%"}, "Tauc gap": {"bar": "missed, with an error in a change of 23%, against a bar of 9% and 39% for predicting no change", "least_change_taken_as_resolved": "26%"}, "mean bond length": {"bar": "missed, with an error in a change of 2.7% among films, against a bar of 2% and 22% for predicting no change", "least_change_taken_as_resolved": "4%"}, "mean coordination number": {"bar": "missed, with an error in a change of 13% (15% among films), against a bar of 10% and 69% for predicting no change", "least_change_taken_as_resolved": "17%"}}}, "known_limit": "In the comparison with measurements, five of nine films with much La or Zr had a calculated κ of 1.6 to 1.8 times the measured one, though two of LaLuO₃ had a third too little. So a rise in κ that comes from adding either may not be real.", "density_g_per_cm3": {"mean": 5.545, "standard_error": 0.071, "cells": 6}, "youngs_modulus_gpa": {"mean": 127.362, "standard_error": 5.179, "cells": 6}, "refractive_index": {"mean": 2.149, "standard_error": 0.008, "cells": 4}, "static_dielectric_constant": {"mean": 21.589, "standard_error": 0.728, "cells": 4}, "tauc_gap_ev": {"mean": 4.993, "standard_error": 0.032, "cells": 4}, "mean_coordination": {"mean": 6.237, "standard_error": 0.056, "cells": 6}, "mean_bond_length_angstrom": {"mean": 2.085, "standard_error": 0.005, "cells": 6}, "formation_energy_ev_per_atom": {"mean": -3.511, "standard_error": 0.008, "cells": 6}, "reuss_lower_bound_on_youngs_modulus_gpa": 113.933, "neighbours": {"O": {"Si": {"number": 0.2, "median_distance_angstrom": 1.636}, "Ta": {"number": 0.3, "median_distance_angstrom": 1.982}, "Zr": {"number": 2.542, "median_distance_angstrom": 2.133}}, "Si": {"O": {"number": 4.05, "median_distance_angstrom": 1.636}}, "Ta": {"O": {"number": 6.1, "median_distance_angstrom": 1.982}}, "Zr": {"O": {"number": 6.532, "median_distance_angstrom": 2.133}}}, "spectrum": {"note": "Near and below the gap it includes the defect states that so fast a quench leaves.", "photon_energy_ev": [4.0, 4.5, 5.0, 5.5, 6.0, 6.5, 7.0, 7.5, 8.0], "epsilon_2": [0.0, 0.0, 0.06, 0.514, 1.807, 3.53, 5.013, 5.56, 5.488]}, "notes_on_the_results": {"remarks": ["1 of the 6 melts showed Bragg peaks at first, and ended amorphous only when cooled again, faster.", "HSE06's highest filled and lowest empty levels at Γ, which may be a defect's, lie 4.84, 4.97, 4.90, 4.67 eV apart in the cells. It puts the six levels on each side of the gap 1.12 eV further apart, on average, than r²SCAN does.", "Tauc's line is fitted to the cells' mean r²SCAN spectrum of independent electrons, raised by that much, where α is 30,000 to 200,000 cm⁻¹. α first reaches 10,000 cm⁻¹ at 5.15 eV and 100,000 cm⁻¹ at 5.75 eV.", "The cells' own indices are 2.142, 2.132, 2.168, 2.152, and those cells' mean density is 5.612 g/cm³."]}, "run_times": ["melt and quench on the learned potential PET-MAD-S 1.6 (with VASP's single points, to correct its pressure), 6 runs (100 to 101 atoms): 7,303 to 11,022 s each on 4 vCPUs (AMD EPYC).", "r²SCAN+rVV10 relaxation in VASP, 6 runs (100 to 101 atoms): 326 to 713 s each on 16 vCPUs (AMD EPYC, Intel Xeon).", "r²SCAN response to a field in VASP, 4 runs (100 to 101 atoms): 1,752 to 2,293 s each on 16 vCPUs (AMD EPYC, Intel Xeon).", "r²SCAN+rVV10 force constants in VASP, 4 runs (100 to 101 atoms): 612 to 753 s each on 16 vCPUs (AMD EPYC, Intel Xeon).", "r²SCAN+rVV10 elastic constants in VASP, 6 runs (100 to 101 atoms): 937 to 1,343 s each on 16 vCPUs (AMD EPYC).", "HSE06 levels in VASP, 4 runs (100 to 101 atoms): 214 to 293 s each on 16 vCPUs (AMD EPYC, Intel Xeon).", "r²SCAN optical spectrum in VASP, 4 runs (100 to 101 atoms): 733 to 1,286 s each on 16 vCPUs (AMD EPYC, Intel Xeon)."]}